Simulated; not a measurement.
{"material": "amorphous Sn₅₂Ga₂₀W₁₉Zn₉ oxide", "family": "amorphous oxide semiconductors", "design": {"base": "Sn", "second": "Zn", "second_percent": 9, "third": "Ga", "third_percent": 20, "fourth": "W", "fourth_percent": 19}, "nominal_atomic_percent": {"Ga": 6.67, "O": 66.67, "Sn": 17.33, "W": 6.33, "Zn": 3.0}, "method": "One cell of this glass, which learned potentials quenched from the melt and DFT then relaxed. One cell's values scatter about the glass's. Springs kept the hot anions from pairing. So fast a quench leaves more disorder than a real glass has, and the composition may really crystallise or unmix. VASP then calculated the cells in r²SCAN+rVV10 at one k-point, without spin. A cell counts as relaxed if no force is over 0.15 eV/Å. A learned potential proposes how the ions follow a strain or a field, and directions in which it slides are pinned. That can leave one cell's modulus a fifth too high. The moduli are Voigt's averages, an upper bound. Neighbours are counted within 1.32 times the cation's usual distance to its three nearest anions, and their means are over the cations. The mean bond length averages each kind of bond's median. The formation energy is from the elements' crystals and molecules, whose runs had their own cutoff and k-meshes, with no correction. The electrons' responses are plain r²SCAN's. The spectrum is of independent electrons on a finer mesh, with the empty bands raised by HSE06's shift. Tauc's line is fitted where α is 30,000 to 200,000 per cm, and no gap is given where it ends well below the cells' lowest transitions. The index is at 633 nm, from ε∞ in a finite field, with that spectrum's dispersion.", "check_against_measurements": {"summary": "Against measurements on dense films and bulk glasses of oxides and oxynitrides, this method's mean error, and its root-mean-square error in a change, were: density 1% low and 5% (45 cases); Young's modulus 18% low and 21% (29 cases); index 1% high and 3% (34 cases); dielectric constant κ 3% low and 37% (76 cases); Tauc gap 13% low and 23% (31 cases, and 1 with no value). Over amorphous materials of all sorts, they were 1% high and 2% for 50 bond lengths, and 1% high and 13% for 53 coordination numbers. No formation energy or thermal conductivity was compared.", "properties": {"density": {"bar": "met", "least_change_taken_as_resolved": "12%"}, "Young's modulus": {"bar": "missed, with an error in a change of 21% (23% among films), against a bar of 11% and 64% for predicting no change", "least_change_taken_as_resolved": "26%"}, "refractive index": {"bar": "missed, with an error in a change of 4.1% among films, against a bar of 3.5% and 19% for predicting no change", "least_change_taken_as_resolved": "7%"}, "dielectric constant κ": {"bar": "missed, with an error in a change of 37% (45% among films), against a bar of 15% and 90% for predicting no change", "least_change_taken_as_resolved": "57%"}, "mean bond length": {"bar": "missed, with an error in a change of 2.7% among films, against a bar of 2% and 22% for predicting no change", "least_change_taken_as_resolved": "4%"}, "mean coordination number": {"bar": "missed, with an error in a change of 13% (15% among films), against a bar of 10% and 69% for predicting no change", "least_change_taken_as_resolved": "17%"}}}, "atoms_in_the_cell": {"Ga": 8, "O": 67, "Sn": 17, "W": 6, "Zn": 3}, "density_g_per_cm3": 5.922, "youngs_modulus_gpa": 84.217, "mean_coordination": 5.206, "mean_bond_length_angstrom": 1.981, "formation_energy_ev_per_atom": -1.875, "bulk_modulus_gpa": 66.347, "shear_modulus_gpa": 32.682, "failures": [], "structure_from_the_learned_potential": {"cubic_cell_side_angstrom": 11.172, "positions_angstrom": {"Ga": [[4.028, 10.403, 4.226], [2.269, 2.016, 3.799], [4.868, 9.668, 10.583], [2.252, 4.685, 1.52], [6.81, 8.835, 3.478], [6.778, 0.691, 3.457], [2.083, 6.652, 3.808], [5.182, 7.158, 5.215]], "O": [[1.86, 0.047, 0.979], [6.597, 4.491, 2.944], [2.71, 2.901, 2.109], [3.17, 2.069, 7.614], [4.612, 4.181, 7.116], [2.345, 9.615, 4.667], [1.058, 10.986, 9.452], [1.345, 1.913, 5.5], [7.869, 5.468, 8.458], [10.996, 5.85, 0.118], [3.867, 5.167, 2.489], [5.832, 2.495, 9.974], [1.717, 4.503, 6.767], [5.092, 6.798, 7.179], [8.901, 2.923, 3.846], [1.033, 5.445, 2.766], [0.074, 5.955, 8.568], [7.336, 0.892, 1.756], [0.771, 7.252, 5.011], [5.726, 1.265, 7.569], [5.729, 10.349, 3.445], [3.626, 3.118, 4.655], [10.578, 9.155, 5.682], [7.741, 8.982, 1.942], [5.659, 7.415, 3.425], [5.22, 2.4, 1.376], [10.009, 4.032, 1.548], [4.386, 10.507, 8.78], [7.184, 9.955, 7.376], [8.814, 8.618, 10.666], [2.293, 7.898, 7.082], [9.479, 6.787, 6.69], [7.746, 0.5, 10.245], [4.301, 0.411, 5.674], [0.789, 8.225, 10.023], [2.927, 7.856, 2.758], [3.462, 6.268, 5.116], [0.371, 2.248, 8.17], [6.959, 3.513, 6.155], [6.837, 6.011, 5.431], [8.17, 8.703, 4.837], [8.454, 6.325, 1.157], [2.711, 6.205, 0.491], [5.897, 6.195, 0.545], [8.03, 0.327, 4.75], [3.001, 1.84, 10.416], [10.414, 7.867, 2.821], [6.369, 8.858, 9.827], [2.919, 5.812, 9.004], [10.94, 10.04, 0.619], [0.461, 1.815, 3.202], [5.257, 8.651, 0.942], [9.887, 4.133, 6.743], [9.58, 10.223, 8.118], [5.921, 2.15, 4.141], [7.773, 3.16, 0.341], [1.262, 10.411, 6.991], [9.326, 5.706, 3.931], [10.633, 1.857, 0.106], [9.908, 11.096, 2.83], [1.328, 3.91, 11.07], [9.821, 4.08, 9.604], [10.121, 0.653, 6.133], [4.898, 9.029, 5.575], [5.094, 0.255, 0.037], [3.348, 0.617, 3.09], [3.041, 9.376, 10.799]], "Sn": [[3.21, 5.938, 7.102], [9.86, 7.462, 4.773], [4.41, 1.367, 9.177], [1.41, 6.301, 10.122], [8.057, 9.873, 9.341], [3.535, 1.241, 1.063], [5.269, 10.402, 7.0], [7.177, 7.792, 0.39], [9.869, 1.34, 4.311], [0.073, 0.675, 1.584], [4.844, 3.513, 3.005], [8.82, 10.223, 6.156], [4.355, 7.013, 1.681], [10.263, 6.027, 2.018], [5.092, 2.409, 6.02], [6.348, 5.192, 7.217], [7.831, 4.42, 4.506]], "W": [[1.354, 8.972, 5.995], [10.701, 3.693, 11.096], [6.834, 1.676, 0.159], [1.306, 9.81, 10.686], [1.619, 2.745, 7.044], [9.67, 5.419, 7.868]], "Zn": [[7.219, 4.855, 1.11], [11.049, 0.32, 7.908], [9.577, 9.295, 1.778]]}}, "structure_relaxed_by_dft": {"cubic_cell_side_angstrom": 11.152, "positions_angstrom": {"Ga": [[4.022, 10.378, 4.214], [2.261, 2.028, 3.788], [4.854, 9.642, 10.557], [2.244, 4.682, 1.507], [6.8, 8.815, 3.461], [6.77, 0.694, 3.441], [2.083, 6.65, 3.808], [5.178, 7.146, 5.204]], "O": [[1.839, 0.054, 0.991], [6.585, 4.489, 2.955], [2.717, 2.901, 2.093], [3.173, 2.079, 7.612], [4.608, 4.173, 7.097], [2.34, 9.589, 4.653], [1.067, 10.983, 9.45], [1.347, 1.88, 5.481], [7.847, 5.463, 8.459], [10.973, 5.834, 0.127], [3.865, 5.167, 2.482], [5.819, 2.506, 9.954], [1.716, 4.494, 6.733], [5.081, 6.793, 7.177], [8.877, 2.911, 3.822], [1.032, 5.434, 2.769], [0.105, 5.934, 8.518], [7.359, 0.884, 1.741], [0.77, 7.232, 5.037], [5.728, 1.261, 7.559], [5.713, 10.333, 3.409], [3.618, 3.128, 4.65], [10.563, 9.158, 5.663], [7.739, 8.971, 1.919], [5.648, 7.386, 3.403], [5.226, 2.386, 1.376], [9.996, 4.014, 1.557], [4.35, 10.483, 8.76], [7.17, 9.934, 7.353], [8.804, 8.535, 10.586], [2.304, 7.886, 7.083], [9.441, 6.806, 6.704], [7.717, 0.484, 10.21], [4.292, 0.42, 5.662], [0.789, 8.213, 9.979], [2.924, 7.864, 2.75], [3.461, 6.246, 5.106], [0.365, 2.258, 8.162], [6.956, 3.5, 6.154], [6.828, 6.005, 5.424], [8.155, 8.682, 4.825], [8.435, 6.303, 1.186], [2.697, 6.218, 0.487], [5.884, 6.168, 0.52], [8.012, 0.329, 4.751], [2.997, 1.849, 10.41], [10.417, 7.844, 2.835], [6.353, 8.837, 9.791], [2.917, 5.772, 8.997], [10.89, 10.019, 0.607], [0.448, 1.846, 3.174], [5.266, 8.635, 0.94], [9.852, 4.141, 6.701], [9.568, 10.196, 8.103], [5.906, 2.148, 4.137], [7.787, 3.157, 0.322], [1.257, 10.408, 6.988], [9.329, 5.681, 3.952], [10.581, 1.841, 0.089], [9.91, 11.057, 2.862], [1.315, 3.89, 11.042], [9.795, 4.108, 9.572], [10.098, 0.676, 6.137], [4.899, 9.021, 5.556], [5.09, 0.256, 0.039], [3.345, 0.624, 3.083], [3.033, 9.353, 10.825]], "Sn": [[3.2, 5.936, 7.095], [9.844, 7.447, 4.784], [4.403, 1.367, 9.164], [1.396, 6.292, 10.096], [8.045, 9.838, 9.315], [3.529, 1.225, 1.066], [5.256, 10.386, 6.988], [7.177, 7.764, 0.383], [9.86, 1.348, 4.315], [0.047, 0.679, 1.578], [4.837, 3.511, 2.998], [8.808, 10.211, 6.143], [4.347, 7.009, 1.665], [10.245, 6.005, 2.036], [5.08, 2.406, 6.012], [6.338, 5.186, 7.211], [7.826, 4.408, 4.514]], "W": [[1.353, 8.962, 5.995], [10.663, 3.682, 11.07], [6.825, 1.677, 0.154], [1.297, 9.795, 10.683], [1.616, 2.737, 7.021], [9.653, 5.409, 7.861]], "Zn": [[7.195, 4.829, 1.112], [11.022, 0.33, 7.913], [9.578, 9.285, 1.835]]}}, "run_times": ["melt and quench on the learned potential PET-MAD-S 1.6 (with VASP's single points, to correct its pressure), 6 runs (96 to 101 atoms): 2,857 to 3,604 s each on 16 vCPUs (AMD EPYC, Intel Xeon).", "r²SCAN+rVV10 relaxation in VASP, 6 runs (96 to 101 atoms): 2,831 to 5,343 s each on 16 vCPUs (AMD EPYC).", "r²SCAN response to a field in VASP, 4 runs (96 to 101 atoms): 2,748 to 3,922 s each on 16 vCPUs (AMD EPYC).", "r²SCAN+rVV10 force constants in VASP, 4 runs (96 to 101 atoms): 1,288 to 1,627 s each on 16 vCPUs (AMD EPYC, Intel Xeon).", "r²SCAN+rVV10 elastic constants in VASP, with no result: 2,525 s on 16 vCPUs (AMD EPYC).", "HSE06 levels in VASP, 4 runs (96 to 101 atoms): 292 to 496 s each on 16 vCPUs (AMD EPYC).", "r²SCAN optical spectrum in VASP, 4 runs (96 to 101 atoms): 1,170 to 2,256 s each on 16 vCPUs (AMD EPYC, Intel Xeon).", "r²SCAN+rVV10 elastic constants in VASP, 5 runs (96 to 101 atoms): 1,831 to 3,304 s each on 16 vCPUs (AMD EPYC, Intel Xeon)."]}